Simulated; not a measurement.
{"formula": "BiGaGeO5", "space_group": "C2/c", "property": "band gap", "method": {"name": "HSE06, without phonons or spin–orbit coupling, but for the values that name the coupling", "program": "dft", "known_error": "In our tests on 56 compounds of Tl, Pb or Bi, HSE06 without spin–orbit coupling missed the measured gap by 0.5 eV on average, and was usually too wide."}, "notes": ["HSE06's band edges were sought on its k-mesh, at points where the ground state's bands lie at or near their edges, and where its own levels pointed to a narrower gap. So a place that symmetry doesn't fix is usually taken from those bands, and is only rough.", "The change that spin–orbit coupling makes to the gap is from HSE06 made self-consistent with it.", "In our tests on 16 gaps under 4 eV, HSE06 with the coupling was 0.2 eV narrower than measured on average, and it can be 1 eV narrower in an ionic crystal.", "Coordinates of k are in the reciprocal axes of the conventional cell."], "structure": {"cell": {"a": 6.681, "b": 9.073, "c": 6.985, "beta": 112.54}, "sites": [["Bi", "4e", 0, 0.3136, 0.25], ["Ga", "4a", 0, 0, 0], ["Ge", "4e", 0, 0.6758, 0.25], ["O", "4e", 0, 0.076, 0.25], ["O", "8f", 0.1097, 0.2107, 0.6069], ["O", "8f", 0.192, 0.4332, 0.9364]], "relaxed_in": "r²SCAN", "starting_structure": "a calculated one from the Alexandria database"}, "values": {"band_gap_eV": 3.82, "gap_type": "indirect, but nearly direct", "valence_top_at": "Γ", "conduction_bottom_at": "near k = (0.19, 0, −0.19)", "least_direct_gap_eV": 3.84, "least_direct_gap_at": "near k = (0.14, 0, −0.17)", "band_gap_with_spin_orbit_eV": 3.4, "least_direct_gap_with_spin_orbit_eV": 3.42}, "ground_state": {"method": "r²SCAN", "program": "dft", "energy_above_hull_meV_per_atom": 39, "band_gap_eV": 3.08, "band_gap_with_spin_orbit_eV": 2.67, "magnetic_order": "none"}, "notes_on_the_results": {"notes": ["At their nearest, the two edges' k-points lie 0.21 Å⁻¹ apart."]}, "run_times": {"this_property": ["HSE06 single point with band energies, 2 runs (16 atoms): 18 s (3×3×3 k-mesh, bands at 3 k-points) and 23 s (30 k-points, bands at 6 k-points) on 16 vCPUs (AMD EPYC).", "HSE06+SOC single point with band energies (16 atoms, 3×3×3 k-mesh, bands at 3 k-points): 2.4 min on 16 vCPUs (AMD EPYC).", "Together these used 49 vCPU-minutes."]}}